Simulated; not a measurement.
{"formula": "Mg2Sn", "space_group": "Fm-3m", "property": "the elastic constants, and the bulk, shear and Young's moduli", "method": {"name": "small strains, starting from the crystal as relaxed in BEEF-vdW", "program": "VASP 6.6.1", "run_in": "BEEF-vdW", "as_run": ["VASP strained the relaxed crystal, in BEEF-vdW."], "in_general": "The cell is strained slightly along each independent direction, its atoms are relaxed, and the elastic constants are read from the stresses, in the ground state's own method and magnetic order. The moduli are Hill's means for a dense polycrystal at 0 K. They say how a perfect crystal gives at first, and nothing of when it yields or breaks. Our DFT code, VASP or ABINIT gives the forces and stresses, and our own scripts fit the constants to them. Outside our DFT code they also relax the atoms, and they correct VASP's stress for its cutoff."}, "notes": ["VASP strained the relaxed crystal, in BEEF-vdW."], "structure": {"cell": {"a": 6.855}, "sites": [["Mg", "8c", 0.25, 0.25, 0.25], ["Sn", "4a", 0, 0, 0]], "relaxed_in": "BEEF-vdW", "starting_structure": "a measured one from the Crystallography Open Database"}, "values": {"bulk_modulus_in_GPa": 39, "shear_modulus_in_GPa": 28, "Young's_modulus_in_GPa": 67}, "notes_on_the_results": {"notes": ["Elastic constants in GPa (atoms relaxed under strains of about 2%): C₁₁ = 68.5, C₁₂ = 24.2, C₄₄ = 32.2.", "A polycrystal, by Hill's mean: bulk modulus 39.0 GPa, shear modulus 27.7 GPa, Young's modulus 67.2 GPa, Poisson's ratio 0.21."]}, "run_times": {"this_calculation": ["The learned potential PET-OMat, finite-difference Hessian to precondition DFT's relaxation, 2 runs (3 atoms): 10 to 13 s each on 4 vCPUs (AMD EPYC).", "VASP, BEEF-vdW relaxation in a fixed cell for the elastic constants, 2 runs (3 atoms, 15×15×15 k-mesh, 3 steps): 8.9 to 11 min each on 16 vCPUs (AMD EPYC).", "Together these used 5.3 vCPU-hours."]}}